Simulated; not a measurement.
{"formula": "BaCd2As2", "space_group": "P-3m1", "property": "lattice thermal conductivity", "of": {"temperature_K": 300}, "method": {"name": "the phonons' Boltzmann equation with three-phonon, four-phonon and isotope scattering, and wave-like tunnelling between branches, on forces from r²SCAN+rVV10", "program": "The DFT code, phono3py 4.13 and FourPhonon 1.3, with our own scripts for the force constants", "known_error": "In our test of r²SCAN near 300 K on 44 crystals that are bonded in three dimensions, it lay typically 13% above single crystals' measured values and 50% above polycrystals', and one in ten was off by a factor of 2."}, "notes": ["The crystal is taken as perfectly ordered, and any mixing of its elements on one kind of site, as in a solid solution, would usually lower the conductivity, and greatly if their masses differ widely.", "The conductivity is a mean over directions, for the perfect lattice as it is at 0 K, whether or not that survives to this temperature.", "The force constants were fitted to the forces in 114 randomly displaced supercells, with Born charges found by perturbation theory with r²SCAN.", "The strongest bonds set the cubic forces' share, which says little of a loosely held atom.", "The carriers' medians are weighted by the heat that each mode carries, and that of the free path needn't be the product of the other two. These medians follow whichever modes still carry the heat, so more scattering can raise them.", "Branches are counted from the lowest at each wavevector.", "The phonons' mesh has 2,601 wavevectors, and a listed mode's share of the heat is that of all its equivalent wavevectors together. The modes nearest Γ also stand for the longer waves that the mesh misses, so their shares, and those of the lowest frequencies, depend on the mesh.", "Tunnelling between branches is in the conductivity, and is left out of the shares of the heat and of the medians.", "Wavevectors q are in the reciprocal axes of the conventional cell."], "caution": "Some of these results are doubtful; see the notes after them.", "structure": {"cell": {"a": 4.521, "c": 7.688}, "sites": [["Ba", "1a", 0, 0, 0], ["Cd", "2d", "1/3", "2/3", 0.3708], ["As", "2d", "1/3", "2/3", 0.7367]], "relaxed_in": "r²SCAN+rVV10", "starting_structure": "a calculated one from the Materials Project"}, "values": {"conductivity_W_per_m_K": 3.7, "conductivity_by_axis_W_per_m_K": {"a": 4.1, "b": 4.1, "c": 2.9}, "isotopically_pure_conductivity_W_per_m_K": 3.7, "conductivity_in_100_nm_grains_W_per_m_K": 2.2, "conductivity_by_axis_within_one_100_nm_grain_W_per_m_K": {"a": 2.5, "b": 2.5, "c": 1.6}, "frequency_below_which_heat_is_carried_in_100_nm_grains_cm-1": {"50%": 47, "90%": 76}, "percent_of_heat_by_the_lowest_three_branches_in_100_nm_grains": 79, "lattice_thermal_diffusivity_mm2_per_s": 2.5, "isochoric_heat_capacity_MJ_per_m3_K": 1.48, "heat_carriers": {"median_free_path_nm": 56, "median_speed_km_per_s": 1.9, "median_lifetime_ps": 29, "percent_of_heat_capacity_that_carries_half_the_heat": 1.0}, "frequency_below_which_heat_is_carried_cm-1": {"50%": 40, "90%": 66}, "percent_of_heat_by_frequency_cm-1": {"0 to 20": 14, "20 to 30": 18, "30 to 40": 19, "40 to 50": 17, "50 to 60": 17, "60 to 70": 7, "70 to 80": 3, "80 to 90": 1, "over 90": 5}, "percent_of_heat_by_branch": {"1": 29, "2": 26, "3": 32, "4": 4, "5": 4, "6": 0, "7 to 15": 5}, "modes_that_carry_the_most_heat": [{"branch": 3, "at": "q = (1/17, 0, 0)", "equivalent_wavevectors": 6, "frequency_cm-1": 20, "speed_km_per_s": 4.0, "lifetime_ps": 72, "percent_of_heat": 4.0}, {"branch": 3, "at": "q = (0, 1/17, 1/9)", "equivalent_wavevectors": 6, "frequency_cm-1": 25, "speed_km_per_s": 3.6, "lifetime_ps": 61, "percent_of_heat": 2.4}, {"branch": 3, "at": "q = (1/17, 1/17, 1/9)", "equivalent_wavevectors": 12, "frequency_cm-1": 38, "speed_km_per_s": 3.7, "lifetime_ps": 34, "percent_of_heat": 2.3}, {"branch": 3, "at": "q = (0, 0, 1/9)", "equivalent_wavevectors": 2, "frequency_cm-1": 18, "speed_km_per_s": 3.7, "lifetime_ps": 140, "percent_of_heat": 2.3}, {"branch": 2, "at": "q = (1/17, 0, 0)", "equivalent_wavevectors": 6, "frequency_cm-1": 12, "speed_km_per_s": 2.3, "lifetime_ps": 120, "percent_of_heat": 2.2}, {"branch": 1, "at": "q = (1/17, 0, 0)", "equivalent_wavevectors": 6, "frequency_cm-1": 11, "speed_km_per_s": 2.2, "lifetime_ps": 120, "percent_of_heat": 2.0}, {"branch": 3, "at": "q = (1/17, 1/17, 0)", "equivalent_wavevectors": 6, "frequency_cm-1": 34, "speed_km_per_s": 3.7, "lifetime_ps": 48, "percent_of_heat": 1.8}, {"branch": 2, "at": "q = (1/17, 0, 1/9)", "equivalent_wavevectors": 6, "frequency_cm-1": 15, "speed_km_per_s": 2.2, "lifetime_ps": 120, "percent_of_heat": 1.7}], "heat_capacity_weighted_anharmonic_linewidth_percent_of_frequency": 2.6, "cubic_forces_at_classical_thermal_displacements_percent_of_harmonic": 23, "four_phonon_percent_of_heat_carrying_phonons_scattering": 9, "tunnelling_percent_of_conductivity": 2}, "measured": ["The measured thermal conductivity of the lattice is 2.83 W/(m K), at about room temperature, by the laser-flash method, on a polycrystal (Kunioka et al., arXiv:1811.10867, 2018).", "Defects scatter too, so a real sample's value tends to lie below a perfect crystal's.", "Measured: thermal conductivity 2.8 W/(m K) (polycrystal, 300 K, less the electrons' part).", "Measured: thermal conductivity 2.83 W/(m K) (polycrystal, 295 K, laser flash)."], "ground_state": {"method": "r²SCAN+rVV10", "program": "dft", "energy_above_hull_meV_per_atom": 0, "magnetic_order": "none"}, "notes_on_the_results": {"notes": ["The conductivity would be 11% higher without four-phonon scattering, and 1% lower in the relaxation-time approximation.", "Our own correction for the longest sound waves, which phono3py's mesh samples poorly, gives 9% of the conductivity.", "The grains' walls are taken to scatter every phonon. The conductivity in grains includes 0.08 W/(m K) of tunnelling, which was calculated again with the walls' scattering added to the modes' widths. The values by axis within one grain include tunnelling.", "By the fitted force constants, the lowest optical mode at Γ is 58 cm⁻¹, moving the atoms mostly perpendicular to c, with 67% of its kinetic energy on Cd and 33% on As; and the lowest mode of the waves that double the cell, at A, is 32 cm⁻¹, moving the atoms mostly perpendicular to c, with 37% of its kinetic energy on Cd, 32% on Ba and 31% on As. Under 40 cm⁻¹ the fit can be off by tens of cm⁻¹, and can hide a weak instability. A mode can be low because its atoms are heavy, so these shares needn't show which atom is held most loosely.", "A separate calculation of its harmonic spectrum, by frozen waves, found no imaginary mode at its own wavevectors.", "The remaining notes are on the crystal's structure and ground state.", "Learned potentials relaxed some other structures of this formula and put them higher, and DFT didn't calculate them, so one may still be lower.", "At its size, the gap in r²SCAN+rVV10 is typically 20 to 40% too narrow, by our tests, and can be under half the real one."]}, "run_times": {"this_property": ["Drawing of randomly displaced supercells: 1 s on 4 vCPUs (AMD EPYC).", "r²SCAN+rVV10 single point, 74 runs: from 7 s to 30 s (both of those: 30 atoms, 2×2×2 k-mesh) on 16 vCPUs, summing to 14 min.", "r²SCAN+rVV10 single point, 44 runs: from 14 s (20 atoms, 2×2×2 k-mesh) to 26 s (20 atoms, 16 k-points) on 4 vCPUs (AMD EPYC), summing to 15 min.", "r²SCAN DFPT permittivity and Born charges with their ground state (5 atoms, 320 k-points, 845-point k-mesh for the density and further k-points of its own for the field's response): 3.6 min on 4 vCPUs (Intel Xeon Platinum 8259CL).", "phono3py and FourPhonon, phonon Boltzmann transport with three-phonon scattering and randomly sampled four-phonon processes, after a fit of force constants to given forces (5 atoms, 2,601 three-phonon q-points): 2.3 min on 16 vCPUs (Intel Xeon).", "Together these used 5.6 vCPU-hours."]}}